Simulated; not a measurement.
{"material": "amorphous Sn₅₂Zn₃₂W₁₆ oxide", "nominal_atomic_percent": {"O": 64.79, "Sn": 18.31, "W": 5.63, "Zn": 11.27}, "how_its_cells_were_made": "The learned potential PET-MAD-S 1.6 cooled 6 melts of about 100 atoms (starting temperature 3100 to 3500 K) at 68 to 78 K/ps, with its pressure corrected to DFT's, to 45% of their starting temperature, and then to 300 K in a few ps. VASP, in r²SCAN+rVV10 without spin, then relaxed each glass's atoms and volume at 0 K. Springs kept the hot anions from pairing. So fast a quench leaves more disorder than a real glass has, and the composition may really crystallise or unmix.", "cell": "Number 2 of 6. One cell's values scatter about the glass's.", "atoms_in_the_cell": {"O": 62, "Sn": 18, "W": 5, "Zn": 11}, "structure": {"method": "A learned potential's quench, last relaxed in r²SCAN+rVV10 by our DFT code.", "cubic_cell_side_angstrom": 10.712, "positions_angstrom": {"O": [[9.96, 3.36, 7.59], [1.16, 7.35, 3.42], [8.32, 0.03, 4.07], [3.51, 3.64, 5.31], [5.17, 10.4, 2.26], [2.12, 7.8, 8.77], [1.52, 4.3, 0.41], [5.32, 7.62, 10.66], [6.88, 8.08, 2.45], [6.93, 1.75, 6.46], [5.68, 4.79, 4.27], [1.97, 3.94, 7.71], [8.77, 7.4, 5.71], [7.85, 3.6, 1.99], [3.92, 10.17, 10.25], [6.31, 5.04, 9.5], [8.69, 3.24, 4.88], [7.58, 5.04, 6.46], [9.5, 0.52, 8.81], [10.07, 2.58, 10.63], [1.76, 2.14, 1.95], [9.2, 4.87, 0.06], [6.08, 2.14, 3.68], [4.36, 1.78, 8.29], [5.52, 9.41, 4.62], [8.35, 7.77, 0.17], [2.4, 6.33, 6.08], [8.23, 5.8, 3.61], [7.65, 2.61, 9.1], [0.16, 9.05, 6.04], [10.54, 4.76, 2.42], [9.47, 8.49, 2.99], [6.76, 10.01, 9.46], [2.56, 9.42, 2.01], [5.06, 6.71, 6.11], [4.35, 7.04, 3.39], [2.83, 9.08, 4.99], [4.34, 9.28, 7.81], [6.92, 7.42, 8.22], [3.91, 3.18, 1.93], [0.43, 7.44, 0.96], [6.08, 5.27, 1.4], [0.9, 9.87, 9.45], [0.96, 2.29, 4.81], [3.41, 1.02, 4.22], [1.87, 0.44, 7.11], [7.77, 9.72, 6.89], [9.91, 1.99, 2.34], [3.99, 3.8, 10.19], [5.38, 3.88, 7.25], [0.32, 6.02, 8.85], [10.21, 9.99, 1.04], [9.83, 0.86, 6.27], [0.43, 10.58, 3.81], [2.93, 6.47, 0.69], [4.09, 6.19, 8.72], [7.59, 10.42, 1.16], [2.46, 4.88, 3.39], [5.73, 1.94, 0.27], [9.57, 8.52, 8.58], [10.59, 5.29, 5.43], [1.9, 1.61, 10.1]], "Sn": [[5.93, 5.75, 7.59], [0.01, 0.72, 10.5], [3.87, 5.62, 4.78], [1.49, 5.94, 2.0], [0.36, 7.84, 9.78], [3.95, 8.32, 9.46], [5.74, 2.91, 9.16], [5.65, 10.69, 0.41], [0.68, 9.06, 2.43], [4.06, 9.06, 3.26], [4.64, 5.7, 0.09], [2.73, 2.81, 3.64], [1.91, 0.17, 5.12], [0.09, 10.27, 7.57], [2.17, 5.87, 8.0], [6.63, 3.26, 5.21], [9.69, 1.5, 4.27], [8.58, 1.95, 7.51]], "W": [[2.59, 2.9, 0.5], [9.51, 3.59, 1.49], [7.76, 8.96, 8.43], [8.24, 8.82, 1.66], [8.86, 5.69, 5.25]], "Zn": [[9.04, 9.22, 5.02], [6.36, 0.28, 3.97], [4.69, 8.66, 6.11], [7.56, 5.84, 0.16], [0.62, 3.61, 6.26], [5.9, 3.1, 2.0], [3.55, 3.0, 7.1], [1.32, 7.68, 5.31], [10.07, 4.29, 9.19], [3.37, 0.21, 8.43], [6.27, 6.27, 3.09]]}}, "density": {"method": "The volume that VASP's r²SCAN+rVV10 gave after the learned potential's quench.", "known_error": "It was 4% from the measured density (root mean square) in 45 oxide glasses and dense films.", "g_per_cm3": 6.44}, "thermal_conductivity": {"method": "Calculated by the harmonic theory of Allen and Feldman, in r²SCAN+rVV10 without spin, by our plane-wave PAW DFT code. That relaxed the cell's atoms again at its volume, to 0.003 eV/Å, and found its force constants by perturbation theory, at 500 eV and Γ. They were interpolated to 4×4×4 wavevectors, with the long-ranged forces of the Born charges. A mode's diffusivity sums its couplings to the others by the heat flux, and we gave that sum's delta function a Gaussian's standard deviation of 1.1 meV, which is four spacings of the lower half of the modes. The modes have Bose–Einstein statistics, and the structure is frozen at every temperature. Anharmonicity, the long free paths of sound waves, any electrons' heat and a film's interfaces are left out.", "known_error": "It usually reads low, and it failed its check on films. For about 55 bulk oxide glasses at room temperature, it gave a median 0.8 of the measured value, and 0.65 to 1.1 for eight in ten. About a quarter of those were measured as diffusivities, which we multiplied by our own heat capacities. For 19 oxide and nitride films the median was 0.8 too, but that range was 0.5 to 1.6, and it predicted the changes between one laboratory's films no better than assuming none. In–Zn and In–Ga–Zn oxides read 0.45 to 0.75, and no oxide of Hf or Zr could be checked. Other temperatures are nearly unchecked, and the cold values can be much lower still, as Si₃N₄'s was at 100 K.", "at_300_k_w_per_m_k": 0.693, "along_x_y_and_z_at_300_k_w_per_m_k": [0.663, 0.733, 0.682], "by_temperature_w_per_m_k": {"100 K": 0.408, "150 K": 0.525, "200 K": 0.602, "250 K": 0.655, "300 K": 0.693, "400 K": 0.739, "500 K": 0.765, "600 K": 0.78}}, "dielectric_response": {"method": "Perturbation theory in r²SCAN+rVV10 by our DFT code, on a shifted 2×2×2 mesh, with the ions' part from the harmonic modes at Γ. One soft mode can dominate that part in a cell.", "known_error": "These weren't themselves checked against measurements. In 356 oxide cells both constants were a median 2% above those of a method in VASP, whose static constant erred by about 25% against measured oxides. That one was 1.6 to 1.8 times too high for five of nine films with much La or Zr, and only 0.4 to 0.6 of the four highest measured constants, those of Nb₂O₅, SrTa₂O₆, LaLuO₃ and a bismuth borate.", "electronic_dielectric_constant": 4.18, "static_dielectric_constant": 16.0, "mean_born_charges_e": {"O": -1.99, "Sn": 4.07, "W": 4.93, "Zn": 2.31}}, "run_times": ["r²SCAN+rVV10 relaxation, perturbation theory with a field and Allen–Feldman sums in our DFT code (96 atoms): 545 s on 16 vCPUs (AMD EPYC)."]}